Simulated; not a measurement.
{"formula": "Cu2CdSnTe2S2", "space_group": "Fmm2", "property": "point defect", "of": {"defect": "N on S's site"}, "method": {"name": "r²SCAN+rVV10 supercell at one k-point, searched from several starting structures in PBEsol, corrected for its size, and set against HSE06's band edges", "program": "VASP 6.6.1, with our DFT code for the band edges and the permittivity, and pydefect 0.10.1 for the correction", "known_error": "Twenty-four acceptors' levels were 0.26 eV from measured ones on average, and mostly too deep; formation energies were 0.5 eV off for Schottky and Frenkel pairs, nearly all in halides, and a like calculation of neutral oxygen vacancies was 0.8 eV off; those tests had no host whose gap r²SCAN closes."}, "notes": ["Charges from +1 to −1 were calculated, in a supercell of 48 atoms whose images lie 11.0 Å apart. There, at one mean-value k-point, away from Γ, VASP relaxed eleven defect structures with PBEsol, and then, with r²SCAN+rVV10, the best at each charge that the defect held. A relaxation stops, often at its first step in the second functional, once it is predicted to gain under 4 meV more in the first or 8 meV in the second, and that gain is counted. One that runs out of steps may have up to 50 meV left. The size correction (after Kumagai and Oba) uses a static permittivity of 12.0 to 13.9 by axis, from our DFT code's perturbation theory with r²SCAN. That functional gives this crystal a direct gap of only 0.06 eV, so the permittivity is a rough one, from a coarse k-mesh that avoids the points of high symmetry.", "The remaining notes are on the crystal's structure and ground state.", "r²SCAN+rVV10 puts Cu's and Ag's filled d levels too high, so such a compound's gap is typically 0.6 to 1.1 eV too narrow, and can close."], "caution": "Some of these results are doubtful; see the notes after them.", "structure": {"cell": {"a": 8.31, "b": 8.333, "c": 11.581}, "sites": [["Cu", "8b", 0.25, 0.25, 0], ["Cd", "4a", 0, 0, 0.2059], ["Sn", "4a", 0, 0, 0.7189], ["Te", "8c", 0, 0.247, 0.3694], ["S", "8d", 0.2372, 0, 0.5879]], "relaxed_in": "r²SCAN+rVV10", "starting_structure": "a calculated one from the Open Quantum Materials Database"}, "values": {"host_band_gap_eV": 0.56, "stable_charges": [0, -1], "transition_levels": [{"charges": "0/-1", "above_valence_band_eV": 0.03, "below_conduction_band_eV": 0.53, "kind": "shallow acceptor"}], "formation_energy_with_fermi_level_at_valence_band_top_eV": {"0": 2.98, "-1": 3.01}, "formation_energy_with_fermi_level_in_mid_gap_eV": 2.73, "growth_for_these_energies": {"favours_the_defect": "most", "chemical_potentials_from_elements_at_0_K_eV": {"N": -1.03, "S": -0.79}, "in_equilibrium_with": ["the phases into which the crystal would decompose, in its place", "elemental Cu", "N₂ gas at 1000 K and 1 bar", "solid SnTe from the Materials Project", "solid Cu₃SnS₄ from Alexandria", "solid Cu₅Sn₂Te₇ from the Materials Project"]}}, "ground_state": {"method": "r²SCAN+rVV10", "program": "our DFT code", "energy_above_hull_meV_per_atom": 58, "magnetic_order": "none"}, "notes_on_the_results": {"notes": ["Aligned by the mean electrostatic potential, HSE06's valence-band top lies 0.43 eV below r²SCAN+rVV10's, and its conduction-band bottom 0.09 eV above r²SCAN+rVV10's, whose gap is 0.04 eV with the supercell's settings. Since its bands meet or nearly do, r²SCAN+rVV10's edges needn't be the same states as HSE06's, so whatever rests on them is rough. Spin–orbit coupling is left out, and may narrow that gap by up to a few tenths of an eV. Unless it is said below, a deep level stays put while those edges move, so its depth changes by that edge's shift.", "The level (0/−1) is shallow: no deeper state of its hole was found by a search that began in PBEsol, and a hydrogen-like model with a calculated band mass of 0.37 free-electron masses binds it by roughly 0.03 eV.", "At a charge of −1, it has 2 Cu at 1.95 Å, 1 Sn at 2.06 Å and 1 Cd at 2.23 Å, where S had 2 Cu at 2.32 Å, 1 Sn at 2.49 Å and 1 Cd at 2.58 Å.", "These energies put the crystal 58 meV per atom above its competing phases of other formulas, so it is taken as level with them, which narrows the chemical potentials' range or fixes them.", "With the Fermi level at the valence-band top, the formation energy is 5.03 eV at a charge of +1. By these runs that charge is never stable, and in a larger cell the defect may not keep it.", "N₂ is taken as no richer than at 1000 K and 1 bar, and all else is at 0 K. No growth is in equilibrium with so unstable a crystal. Its own atoms' chemical potentials are on average 0.06 eV higher than those that are used, and one element's may be many times that, which would shift the formation energies, but not the levels.", "With so narrow a gap in r²SCAN the bands are far from parabolic, so the band mass is rough, and so is a shallow level's depth. Only the nearest neighbours are listed, so longer bonds may be left out."]}, "run_times": {"this_property": ["Our DFT code, r²SCAN single point, 2 runs (8 atoms): 5 s (4×4×4 k-mesh) and 51 s (432 k-points) on 4 vCPUs.", "Our DFT code, r²SCAN single point with band energies, 4 runs (8 atoms): from 8 s (5×5×5 k-mesh, bands at 4 k-points) to 50 s (245 k-points, bands at 183 k-points) on 4 vCPUs, summing to 96 s.", "Our DFT code, HSE06 single point with band energies, 2 runs (8 atoms, 75 k-points): 56 s (bands at 4 k-points) and 86 s (bands at 2 k-points) on 16 vCPUs.", "Our DFT code, HSE06 single point (8 atoms, 75 k-points): 65 s on 16 vCPUs (Intel Xeon).", "Our DFT code, r²SCAN DFPT permittivity and Born charges with their ground state (8 atoms, 45 k-points): 9.7 min on 4 vCPUs (Intel Xeon Platinum 8488C).", "Our DFT code, r²SCAN DFPT Γ-point phonons with their ground state (8 atoms, 45 k-points): 7.8 min on 16 vCPUs (AMD EPYC).", "pydefect, finite-size charge corrections, 11 runs: 2 to 4 s each on 4 vCPUs (Intel Xeon), summing to 33 s.", "Its runs, timed or not, include those on the perfect crystal, and any on an element, but not those behind its hull of competing phases."]}}